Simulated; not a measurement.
{"formula": "V5Sn", "space_group": "Cmmm", "property": "pair of antisites", "of": {"defect": "Sn and V on each other's sites", "charge": 0}, "method": {"name": "r²SCAN supercell, relaxed in a fixed cell", "program": "dft", "known_error": "It wasn't checked against measurement; in our tests larger cells changed it by up to 0.52 eV, and may change it by more where the two atoms aren't neighbours or leave their sites."}, "notes": ["Two nearby atoms of unlike elements, from among Sn and V, were exchanged in an antiferromagnetic supercell of 60 atoms that repeats every 9.6 Å, and all atoms were relaxed in the fixed cell.", "An element's sites are numbered in the order in which the structure lists them.", "The values leave out spin–orbit coupling."], "caution": "The crystal's structure or ground state is in some doubt; see the notes after the results.", "values": {"energy_to_exchange_two_nearby_atoms_eV": -0.04}, "structure": {"cell": {"a": 4.355, "b": 12.629, "c": 3.191}, "sites": [["V", "2a", 0, 0, 0], ["V", "4i", 0, 0.319, 0], ["V", "4j", 0, 0.163, 0.5], ["Sn", "2c", 0.5, 0, 0.5]], "relaxed_in": "r²SCAN", "starting_structure": "a calculated one from the Alexandria database"}, "ground_state": {"method": "r²SCAN", "program": "dft", "energy_above_hull_meV_per_atom": 37, "magnetic_order": "antiferromagnetic"}, "notes_on_the_results": {"notes": ["The cheapest pair is Sn–V3 (3.00 Å), whose exchange takes −0.04 eV. Since that is below zero, the crystal is lower with some atoms exchanged than in this order.", "The mean distance to the atoms that were nearest to each site goes from 2.83 to 2.79 Å with V on Sn's site (11 V and 1 Sn, which end at 2.57 to 3.07 Å) and from 2.64 to 2.75 Å with Sn on V3's site (8 V, which end at 2.67 to 2.85 Å).", "A learned potential (PET-OMat) gave DFT its first guesses, and found no other low minimum by pushing the atoms around this pair, leaving aside any in which it goes back. Also relaxed: Sn–V2 (2.79 Å), 0.55 eV higher. That comparison is only on the relaxation's coarser k-points. A further pair was relaxed only with that potential, which puts Sn–V1 (2.70 Å) higher, though it can misrank them.", "The remaining notes are on the crystal's structure and ground state.", "DFT often gives a metal weak moments that the real one lacks, so this one's may not be real."]}, "run_times": {"this_property": ["The learned potential PET-OMat, relaxations of a supercell with an antisite pair (60 atoms, 3 defect positions): 33 s on 16 vCPUs (AMD EPYC).", "r²SCAN relaxation in a fixed cell, 3 runs (60 atoms, 18 k-points, spin-polarised): from 2.1 min (4 steps) to 5.0 min (6 steps) on 16 vCPUs (AMD EPYC), summing to 10 min.", "r²SCAN single point, 6 runs (spin-polarised): from 1.9 min (60 atoms, 18 k-points) to 16 min (60 atoms, 175 k-points) on 16 vCPUs (AMD EPYC), summing to 27 min.", "r²SCAN single point (12 atoms, 90 k-points, spin-polarised): 35 s on 4 vCPUs (Intel Xeon).", "Together these used 10 vCPU-hours.", "Its runs, timed or not, include those on the perfect crystal."]}}